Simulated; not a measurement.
{"series": "A free film of a compound in the phase monoclinic (P2₁/c) with (100) faces, 6 layers of cations thick, at its crystal's own lattice, with 1 × (3 O replaced by 2 N) on each face of the cell", "what_changes": "the compound", "about": "These values are gathered from the members' own records, and the series may have further members that aren't given here. A pair of members is compared in the methods that have both. The methods disagree on it if two put it in opposite orders, each by more than any stated margin, and it's otherwise too close to tell if one is within that margin. Signs are counted likewise. A percentage is null where the mean size is within the margin. Agreement between methods doesn't show that they're right.", "quantities": [{"quantity": "the mean surface energy of its two faces, against free NH3 and H2O at 0 K, in J/m²", "methods_and_checks": ["Single points, in VASP unless another code is named, on r²SCAN+rVV10 structures that the learned potential PET-MAD searched, at 0 K with static nuclei. One-shot HSE06 is HSE06's energy and levels on r²SCAN+rVV10's orbitals, without self-consistency. It hasn't been checked against measurements. A search with twice the effort, from another seed, found a lower form, by over 0.02 J/m², in 3 of 34 films with an ending or moved ions that keep their phase. The largest gain was 0.09 J/m², or 8% of their mean surface energy. The records give the forms so found, but a film with no such start may have missed as much."], "members": [{"member": "HfO2", "r²SCAN+rVV10": 5.26, "r²SCAN": 4.972, "PBEsol": 4.484, "LDA": 4.893, "one-shot HSE06": 4.53, "HSE06": 4.519}, {"member": "ZrO2", "r²SCAN+rVV10": 4.87, "r²SCAN": 4.605, "PBEsol": 4.154, "LDA": 4.578, "one-shot HSE06": 4.237, "HSE06": 4.239}, {"member": "Hf0.5Zr0.5O2", "r²SCAN+rVV10": 5.055, "r²SCAN": 4.78, "PBEsol": 4.314, "LDA": 4.731, "one-shot HSE06": 4.379, "HSE06": 4.375}], "agreement": {"margin": 0.02, "all methods": {"on_each_member's_sign": {"agree": 3, "disagree": 0}, "on_each_pair's_order": {"agree": 3, "disagree": 0}}, "r²SCAN against r²SCAN+rVV10": {"on_each_member's_sign": {"agree": 3, "disagree": 0}, "on_each_pair's_order": {"agree": 3, "disagree": 0}, "mean_difference": -0.276, "mean_absolute_difference_as_percent_of_the_mean_size": 5.5, "mean_absolute_difference_in_changes_between_members_as_percent_of_their_mean_size": 5.9}, "PBEsol against r²SCAN+rVV10": {"on_each_member's_sign": {"agree": 3, "disagree": 0}, "on_each_pair's_order": {"agree": 3, "disagree": 0}, "mean_difference": -0.744, "mean_absolute_difference_as_percent_of_the_mean_size": 14.7, "mean_absolute_difference_in_changes_between_members_as_percent_of_their_mean_size": 15.4}, "LDA against r²SCAN+rVV10": {"on_each_member's_sign": {"agree": 3, "disagree": 0}, "on_each_pair's_order": {"agree": 3, "disagree": 0}, "mean_difference": -0.328, "mean_absolute_difference_as_percent_of_the_mean_size": 6.5, "mean_absolute_difference_in_changes_between_members_as_percent_of_their_mean_size": 19.2}, "one-shot HSE06 against r²SCAN+rVV10": {"on_each_member's_sign": {"agree": 3, "disagree": 0}, "on_each_pair's_order": {"agree": 3, "disagree": 0}, "mean_difference": -0.68, "mean_absolute_difference_as_percent_of_the_mean_size": 13.4, "mean_absolute_difference_in_changes_between_members_as_percent_of_their_mean_size": 24.9}, "HSE06 against r²SCAN+rVV10": {"on_each_member's_sign": {"agree": 3, "disagree": 0}, "on_each_pair's_order": {"agree": 3, "disagree": 0}, "mean_difference": -0.684, "mean_absolute_difference_as_percent_of_the_mean_size": 13.5, "mean_absolute_difference_in_changes_between_members_as_percent_of_their_mean_size": 28.2}}}, {"quantity": "the film's energy over the compound's usual crystal, against free NH3 and H2O at 0 K, in meV per cation", "methods_and_checks": ["Single points, in VASP unless another code is named, on r²SCAN+rVV10 structures that the learned potential PET-MAD searched, at 0 K with static nuclei. One-shot HSE06 is HSE06's energy and levels on r²SCAN+rVV10's orbitals, without self-consistency. It hasn't been checked against measurements. A search with twice the effort, from another seed, found a lower form, by over 0.02 J/m², in 3 of 34 films with an ending or moved ions that keep their phase. The largest gain was 0.09 J/m², or 8% of their mean surface energy. The records give the forms so found, but a film with no such start may have missed as much."], "members": [{"member": "HfO2", "r²SCAN+rVV10": 1488.5, "r²SCAN": 1407.2, "PBEsol": 1268.8, "LDA": 1384.8, "one-shot HSE06": 1281.9, "HSE06": 1278.9}, {"member": "ZrO2", "r²SCAN+rVV10": 1403.0, "r²SCAN": 1326.6, "PBEsol": 1196.5, "LDA": 1318.9, "one-shot HSE06": 1220.7, "HSE06": 1221.1}, {"member": "Hf0.5Zr0.5O2", "r²SCAN+rVV10": 1443.1, "r²SCAN": 1364.5, "PBEsol": 1231.6, "LDA": 1350.5, "one-shot HSE06": 1250.1, "HSE06": 1248.9}], "agreement": {"margin": 3.0, "all methods": {"on_each_member's_sign": {"agree": 3, "disagree": 0}, "on_each_pair's_order": {"agree": 3, "disagree": 0}}, "r²SCAN against r²SCAN+rVV10": {"on_each_member's_sign": {"agree": 3, "disagree": 0}, "on_each_pair's_order": {"agree": 3, "disagree": 0}, "mean_difference": -78.8, "mean_absolute_difference_as_percent_of_the_mean_size": 5.5, "mean_absolute_difference_in_changes_between_members_as_percent_of_their_mean_size": 5.7}, "PBEsol against r²SCAN+rVV10": {"on_each_member's_sign": {"agree": 3, "disagree": 0}, "on_each_pair's_order": {"agree": 3, "disagree": 0}, "mean_difference": -213.0, "mean_absolute_difference_as_percent_of_the_mean_size": 14.7, "mean_absolute_difference_in_changes_between_members_as_percent_of_their_mean_size": 15.4}, "LDA against r²SCAN+rVV10": {"on_each_member's_sign": {"agree": 3, "disagree": 0}, "on_each_pair's_order": {"agree": 3, "disagree": 0}, "mean_difference": -93.5, "mean_absolute_difference_as_percent_of_the_mean_size": 6.5, "mean_absolute_difference_in_changes_between_members_as_percent_of_their_mean_size": 22.9}, "one-shot HSE06 against r²SCAN+rVV10": {"on_each_member's_sign": {"agree": 3, "disagree": 0}, "on_each_pair's_order": {"agree": 3, "disagree": 0}, "mean_difference": -194.0, "mean_absolute_difference_as_percent_of_the_mean_size": 13.4, "mean_absolute_difference_in_changes_between_members_as_percent_of_their_mean_size": 28.4}, "HSE06 against r²SCAN+rVV10": {"on_each_member's_sign": {"agree": 3, "disagree": 0}, "on_each_pair's_order": {"agree": 3, "disagree": 0}, "mean_difference": -195.0, "mean_absolute_difference_as_percent_of_the_mean_size": 13.5, "mean_absolute_difference_in_changes_between_members_as_percent_of_their_mean_size": 32.4}}}, {"quantity": "the film's gap, in eV", "methods_and_checks": ["Single points, in VASP unless another code is named, on r²SCAN+rVV10 structures that the learned potential PET-MAD searched, at 0 K with static nuclei. One-shot HSE06 is HSE06's energy and levels on r²SCAN+rVV10's orbitals, without self-consistency. The crystals' ionisation energies in HSE06, one-shot or self-consistent, against 9 from photoemission on oxides and GaN: 7% off on average (our mark is 10%), and 3 are too large in size; the changes between them are 71% off (mark 50%), and 24 of 27 go the right way. This missed our marks. A search with twice the effort, from another seed, found a lower form, by over 0.02 J/m², in 3 of 34 films with an ending or moved ions that keep their phase. The largest gain was 0.09 J/m², or 8% of their mean surface energy. The records give the forms so found, but a film with no such start may have missed as much. One-shot gaps are wider than self-consistent ones by 10% in TiO2, 32% in CeO2, and within 5% of them in our other compounds that had both."], "members": [{"member": "HfO2", "r²SCAN+rVV10": 2.84, "one-shot HSE06": 3.71, "HSE06": 3.62}, {"member": "ZrO2", "r²SCAN+rVV10": 3.02, "one-shot HSE06": 3.92, "HSE06": 3.84}, {"member": "Hf0.5Zr0.5O2", "r²SCAN+rVV10": 2.98, "one-shot HSE06": 3.85, "HSE06": 3.76}], "agreement": {"margin": 0.05, "all methods": {"on_each_member's_sign": {"agree": 3, "disagree": 0}, "on_each_pair's_order": {"agree": 2, "disagree": 0, "too_close_to_tell": 1}}, "one-shot HSE06 against r²SCAN+rVV10": {"on_each_member's_sign": {"agree": 3, "disagree": 0}, "on_each_pair's_order": {"agree": 2, "disagree": 0, "too_close_to_tell": 1}, "mean_difference": 0.88, "mean_absolute_difference_as_percent_of_the_mean_size": 29.9, "mean_absolute_difference_in_changes_between_members_as_percent_of_their_mean_size": 16.7}, "HSE06 against r²SCAN+rVV10": {"on_each_member's_sign": {"agree": 3, "disagree": 0}, "on_each_pair's_order": {"agree": 2, "disagree": 0, "too_close_to_tell": 1}, "mean_difference": 0.793, "mean_absolute_difference_as_percent_of_the_mean_size": 26.9, "mean_absolute_difference_in_changes_between_members_as_percent_of_their_mean_size": 22.2}}}, {"quantity": "the crystal's ionisation energy through the film's faces, as their mean, in eV", "methods_and_checks": ["Single points, in VASP unless another code is named, on r²SCAN+rVV10 structures that the learned potential PET-MAD searched, at 0 K with static nuclei. One-shot HSE06 is HSE06's energy and levels on r²SCAN+rVV10's orbitals, without self-consistency. The crystals' ionisation energies in HSE06, one-shot or self-consistent, against 9 from photoemission on oxides and GaN: 7% off on average (our mark is 10%), and 3 are too large in size; the changes between them are 71% off (mark 50%), and 24 of 27 go the right way. This missed our marks. A search with twice the effort, from another seed, found a lower form, by over 0.02 J/m², in 3 of 34 films with an ending or moved ions that keep their phase. The largest gain was 0.09 J/m², or 8% of their mean surface energy. The records give the forms so found, but a film with no such start may have missed as much. One-shot gaps are wider than self-consistent ones by 10% in TiO2, 32% in CeO2, and within 5% of them in our other compounds that had both."], "members": [{"member": "HfO2", "r²SCAN+rVV10": 5.96, "one-shot HSE06": 6.7, "HSE06": 6.55}, {"member": "ZrO2", "r²SCAN+rVV10": 5.92, "one-shot HSE06": 6.66, "HSE06": 6.51}, {"member": "Hf0.5Zr0.5O2", "r²SCAN+rVV10": 5.95, "one-shot HSE06": 6.68, "HSE06": 6.54}], "agreement": {"margin": 0.05, "all methods": {"on_each_member's_sign": {"agree": 3, "disagree": 0}, "on_each_pair's_order": {"agree": 0, "disagree": 0, "too_close_to_tell": 3}}, "one-shot HSE06 against r²SCAN+rVV10": {"on_each_member's_sign": {"agree": 3, "disagree": 0}, "on_each_pair's_order": {"agree": 0, "disagree": 0, "too_close_to_tell": 3}, "mean_difference": 0.737, "mean_absolute_difference_as_percent_of_the_mean_size": 12.4, "mean_absolute_difference_in_changes_between_members_as_percent_of_their_mean_size": null}, "HSE06 against r²SCAN+rVV10": {"on_each_member's_sign": {"agree": 3, "disagree": 0}, "on_each_pair's_order": {"agree": 0, "disagree": 0, "too_close_to_tell": 3}, "mean_difference": 0.59, "mean_absolute_difference_as_percent_of_the_mean_size": 9.9, "mean_absolute_difference_in_changes_between_members_as_percent_of_their_mean_size": null}}}, {"quantity": "the energy of the change from the bare film, against free NH3 and H2O at 0 K, in eV for each (3 O replaced by 2 N)", "methods_and_checks": ["Single points, in VASP unless another code is named, on r²SCAN+rVV10 structures that the learned potential PET-MAD searched, at 0 K with static nuclei. One-shot HSE06 is HSE06's energy and levels on r²SCAN+rVV10's orbitals, without self-consistency. It hasn't been checked against measurements. A search with twice the effort, from another seed, found a lower form, by over 0.02 J/m², in 3 of 34 films with an ending or moved ions that keep their phase. The largest gain was 0.09 J/m², or 8% of their mean surface energy. The records give the forms so found, but a film with no such start may have missed as much."], "members": [{"member": "HfO2", "r²SCAN+rVV10": 5.192, "r²SCAN": 5.107, "PBEsol": 4.531, "LDA": 4.854, "one-shot HSE06": 4.591, "HSE06": 4.581}, {"member": "ZrO2", "r²SCAN+rVV10": 5.046, "r²SCAN": 4.968, "PBEsol": 4.419, "LDA": 4.771, "one-shot HSE06": 4.513, "HSE06": 4.519}, {"member": "Hf0.5Zr0.5O2", "r²SCAN+rVV10": 5.124, "r²SCAN": 5.043, "PBEsol": 4.484, "LDA": 4.819, "one-shot HSE06": 4.558, "HSE06": 4.556}], "agreement": {"margin": 0.03, "all methods": {"on_each_member's_sign": {"agree": 3, "disagree": 0}, "on_each_pair's_order": {"agree": 2, "disagree": 0, "too_close_to_tell": 1}}, "r²SCAN against r²SCAN+rVV10": {"on_each_member's_sign": {"agree": 3, "disagree": 0}, "on_each_pair's_order": {"agree": 3, "disagree": 0}, "mean_difference": -0.0813, "mean_absolute_difference_as_percent_of_the_mean_size": 1.6, "mean_absolute_difference_in_changes_between_members_as_percent_of_their_mean_size": 4.8}, "PBEsol against r²SCAN+rVV10": {"on_each_member's_sign": {"agree": 3, "disagree": 0}, "on_each_pair's_order": {"agree": 3, "disagree": 0}, "mean_difference": -0.643, "mean_absolute_difference_as_percent_of_the_mean_size": 12.6, "mean_absolute_difference_in_changes_between_members_as_percent_of_their_mean_size": 23.3}, "LDA against r²SCAN+rVV10": {"on_each_member's_sign": {"agree": 3, "disagree": 0}, "on_each_pair's_order": {"agree": 3, "disagree": 0}, "mean_difference": -0.306, "mean_absolute_difference_as_percent_of_the_mean_size": 6.0, "mean_absolute_difference_in_changes_between_members_as_percent_of_their_mean_size": 43.2}, "one-shot HSE06 against r²SCAN+rVV10": {"on_each_member's_sign": {"agree": 3, "disagree": 0}, "on_each_pair's_order": {"agree": 3, "disagree": 0}, "mean_difference": -0.567, "mean_absolute_difference_as_percent_of_the_mean_size": 11.1, "mean_absolute_difference_in_changes_between_members_as_percent_of_their_mean_size": 46.6}, "HSE06 against r²SCAN+rVV10": {"on_each_member's_sign": {"agree": 3, "disagree": 0}, "on_each_pair's_order": {"agree": 2, "disagree": 0, "too_close_to_tell": 1}, "mean_difference": -0.569, "mean_absolute_difference_as_percent_of_the_mean_size": 11.1, "mean_absolute_difference_in_changes_between_members_as_percent_of_their_mean_size": 57.5}}}, {"quantity": "the mean surface stress, in N/m", "methods_and_checks": ["Single points, in VASP unless another code is named, on r²SCAN+rVV10 structures that the learned potential PET-MAD searched, at 0 K with static nuclei. One-shot HSE06 is HSE06's energy and levels on r²SCAN+rVV10's orbitals, without self-consistency. It hasn't been checked against measurements. A search with twice the effort, from another seed, found a lower form, by over 0.02 J/m², in 3 of 34 films with an ending or moved ions that keep their phase. The largest gain was 0.09 J/m², or 8% of their mean surface energy. The records give the forms so found, but a film with no such start may have missed as much."], "members": [{"member": "HfO2", "r²SCAN+rVV10": -3.19}, {"member": "ZrO2", "r²SCAN+rVV10": -2.91}, {"member": "Hf0.5Zr0.5O2", "r²SCAN+rVV10": -3.07}]}]}